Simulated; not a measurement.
{"formula": "Mo2O3(PO4)2", "space_group": "P2_1/m", "property": "electric field gradients and quadrupole couplings", "method": {"name": "r²SCAN", "program": "dft", "known_error": "In our tests on 74 crystals, 83 quadrupole couplings of various elements lay typically 10% from the measured ones, and within 25% four times in five, though small ones can be far off."}, "notes": ["The gradients are for atoms at rest. Vzz is the tensor's principal value of largest size. A coupling is the size of eQVzz/h, for the isotope's tabulated quadrupole moment Q (Stone, IAEA, INDC(NDS)-0833, 2021). A site's number counts its element's sites in the structure's order.", "The remaining notes are on the crystal's structure and ground state.", "The gap in r²SCAN is typically 20 to 30% too narrow, by our tests."], "caution": "Some of these results are doubtful; see the notes after them.", "structure": {"cell": {"a": 7.539, "b": 6.349, "c": 9.037, "beta": 105.06}, "sites": [["Mo", "2e", 0.1036, 0.25, 0.214], ["Mo", "2e", 0.3256, 0.25, 0.6495], ["P", "2e", 0.5658, 0.25, 0.3822], ["P", "2e", 0.9913, 0.25, 0.8317], ["O", "2e", 0.1003, 0.25, 0.7046], ["O", "2e", 0.1277, 0.25, 0.9862], ["O", "2e", 0.145, 0.25, 0.4134], ["O", "2e", 0.3998, 0.25, 0.2492], ["O", "2e", 0.4697, 0.25, 0.8224], ["O", "2e", 0.5187, 0.25, 0.5393], ["O", "2e", 0.8733, 0.25, 0.1551], ["O", "4f", 0.1347, 0.5578, 0.1989], ["O", "4f", 0.3107, 0.5545, 0.6172]], "relaxed_in": "r²SCAN", "starting_structure": "a calculated one from the Materials Project"}, "values": {"sites": {"Mo1": {"Vzz_1e21_V_per_m2": -9.57, "asymmetry": 0.74, "isotope": "95Mo", "quadrupole_coupling_size_MHz": 5.09, "highest_NQR_line_MHz": 1.41}, "Mo2": {"Vzz_1e21_V_per_m2": -5.11, "asymmetry": 0.84, "isotope": "95Mo", "quadrupole_coupling_size_MHz": 2.72, "highest_NQR_line_MHz": 0.738}, "P1": {"Vzz_1e21_V_per_m2": -2.86, "asymmetry": 0.36}, "P2": {"Vzz_1e21_V_per_m2": 3.68, "asymmetry": 0.4}, "O1": {"Vzz_1e21_V_per_m2": 9.65, "asymmetry": 0.53, "Vzz_axis": "towards a neighbouring P", "isotope": "17O", "quadrupole_coupling_size_MHz": 5.97, "highest_NQR_line_MHz": 1.71}, "O2": {"Vzz_1e21_V_per_m2": 9.3, "asymmetry": 0.1, "Vzz_axis": "towards a neighbouring P", "isotope": "17O", "quadrupole_coupling_size_MHz": 5.76, "highest_NQR_line_MHz": 1.72}, "O3": {"Vzz_1e21_V_per_m2": -3.87, "asymmetry": 0.89, "Vzz_axis": "along a", "isotope": "17O", "quadrupole_coupling_size_MHz": 2.39, "highest_NQR_line_MHz": 0.645}, "O4": {"Vzz_1e21_V_per_m2": 8.84, "asymmetry": 0.01, "Vzz_axis": "towards a neighbouring P", "isotope": "17O", "quadrupole_coupling_size_MHz": 5.47, "highest_NQR_line_MHz": 1.64}, "O5": {"Vzz_1e21_V_per_m2": -5.94, "asymmetry": 0.15, "Vzz_axis": "towards a neighbouring Mo", "isotope": "17O", "quadrupole_coupling_size_MHz": 3.68, "highest_NQR_line_MHz": 1.1}, "O6": {"Vzz_1e21_V_per_m2": 9.95, "asymmetry": 0.12, "Vzz_axis": "towards a neighbouring P", "isotope": "17O", "quadrupole_coupling_size_MHz": 6.16, "highest_NQR_line_MHz": 1.84}, "O7": {"Vzz_1e21_V_per_m2": 6.56, "asymmetry": 0.59, "Vzz_axis": "along b", "isotope": "17O", "quadrupole_coupling_size_MHz": 4.06, "highest_NQR_line_MHz": 1.15}, "O8": {"Vzz_1e21_V_per_m2": 9.98, "asymmetry": 0.18, "Vzz_axis": "at 12° to its shortest bond (to P)", "isotope": "17O", "quadrupole_coupling_size_MHz": 6.18, "highest_NQR_line_MHz": 1.84}, "O9": {"Vzz_1e21_V_per_m2": 10.4, "asymmetry": 0.4, "Vzz_axis": "at 13° to its shortest bond (to P)", "isotope": "17O", "quadrupole_coupling_size_MHz": 6.41, "highest_NQR_line_MHz": 1.87}}}, "ground_state": {"method": "r²SCAN", "program": "dft", "energy_above_hull_meV_per_atom": 7, "magnetic_order": "none"}, "notes_on_the_results": {"notes": ["By Löwdin's projections, O6's p orbital along the axis of Vzz holds 1.53 electrons, and the two across it 1.75 each on average; O8's p orbital along the axis of Vzz holds 1.52 electrons, and the two across it 1.76 each on average; O9's p orbital along the axis of Vzz holds 1.52 electrons, and the two across it 1.75 each on average. These counts move charge from anions to cations, so they compare only between sites with like neighbours, and to about 0.03 electron. In our tests such counts followed large changes of a gradient, but not always those of about 10%.", "Where the asymmetry is near 1, Vzz's sign and axis say little.", "The remaining notes are on the crystal's structure and ground state.", "The crystal's relaxation began in space group P-1 with 30 atoms in the primitive cell, and ended within 0.03 Å of the higher symmetry of space group P2_1/m.", "The crystal lies 7 meV per atom above another structure of this formula, one built by analogy with a form of W₂P₂O₁₁, in space group Pnma."]}, "run_times": {"this_property": ["r²SCAN single point with electric field gradients (30 atoms, 96 k-points): 30 s on 16 vCPUs (Intel Xeon).", "r²SCAN single point (30 atoms, 96 k-points): 85 s on 16 vCPUs (Intel Xeon).", "Together these used 31 vCPU-minutes."]}}